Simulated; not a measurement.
{"material": "amorphous SiO₂/largely crystalline HfO₂ with an oxide layer of 75% Hg and 25% Ta", "family": "dipole layers between amorphous silica and largely crystalline hafnia", "design": {"dopant": "Hg", "codopant": "Ta", "share": 25}, "added_cations_1e14_per_cm2": {"Hg": 5.44, "Ta": 1.81}, "method": "Learned potentials made this structure. NEP89 quenched the two films, and PET-MAD relaxed them, and then, with every mass set to 25 u, melted the middle of the stack at 5000 K, held it at 3200 K for 4.5 ps, cooled it to 1400 K in 9 ps and then to 100 K, and relaxed it. r²SCAN at 500 eV (PAW, Γ point, dipole correction) then relaxed it for up to 12 steps, towards 0.12 eV/Å. Atoms tagged 0 stayed where the potentials put them, and those tagged 2 moved as one body. The undoped stacks' and crystalline oxides' values were calculated beforehand in the DFT code, with the same PAW files. A threshold shift is the vacuum step of a blank, which is the same stack with a layer of HfO₂, less this stack's.", "check_against_measurements": "This method missed its check: for six elements, differences between mean shifts were 0.32 V off, where 0.25 was allowed and predicting no change gives 0.44. That supports a large change's direction, and not its size. The other quantities are unchecked. No measured shift was compared for Hg.", "limits": "There is no silicon channel, gate metal or fixed charge, and the layer was put at the interface by hand. The potentials have no explicit long-range electrostatics. PET-MAD's energies favour large dipoles more than r²SCAN's do, so it probably exaggerates differences between layers. The slab's free faces can set its gap. The melt's height is fixed by an assumed volume for each oxide, which the added thickness mostly repeats.", "note": "This is one small glass. Its step scatters from glass to glass by 0.6 to 1.2 V, depending on the layer, so only the mean of many is a prediction. A state's shares are as the DFT code divides it among the atoms, and another division would give other shares.", "zero_of_the_shifts": "The blank only adds HfO₂ to HfO₂, which should shift nothing, yet its vacuum step lies 0.26 ± 0.05 V from that of the stack with no layer, for an unknown cause. So the zero of these shifts is unsure by about that much, and those from the blank were mostly more negative than the measured ones.", "r2SCAN": {"vacuum_step_hafnia_less_silica_eV": -1.837, "slab_gap_eV": 2.963, "highest_filled_state_shares": {"O": 0.84, "Si": 0.01, "Hf": 0.0, "Hg": 0.15, "Ta": 0.0}, "lowest_empty_state_shares": {"O": 0.5, "Si": 0.02, "Hf": 0.04, "Hg": 0.42, "Ta": 0.02}, "threshold_shift_V": 0.666, "largest_force_left_eV_per_angstrom": 0.088, "dopants": {"Hg": {"effective_coordination_number": 2.16, "oxygen_bond_angstrom": 2.03, "share_of_its_oxygens_on_Si": 0.45, "share_of_its_oxygens_on_Hf": 0.45}, "Ta": {"effective_coordination_number": 4.51, "oxygen_bond_angstrom": 1.925, "share_of_its_oxygens_on_Si": 0.1, "share_of_its_oxygens_on_Hf": 0.8}}, "Si_O_Si_bridges": 45, "oxygens_on_one_Si": 6, "O_O_bonds": 0}, "structure_from_the_learned_potentials": {"cell_angstrom": [10.5, 10.5, 29.0], "elements": "O O O O O Si Si O O O O O O O Si O O Si O O O Si Si Si Si O O Si O O O Si O Si O O O O O O O Si O O O Si O Si O O Si Si O O Si O Si O O Si Si O O O Si O Si O O Si O Si Hf Hf Hf Hf Hf O O O O Hf O O Hf O Hf Hf Hf O O O O Hf O Hf O O O O O O O O O O O O O O O Hf Hf O Hf O Hf O O O Hf O Hf O O O O Hf O Hf O Hf Hf Hf O O O O O O O O O Hf Hg Ta O O O Ta Hg O O Hg O Hg Hg Hg O O O O O", "tags": "1110111100111110000111101000101100000110110110000100000100101100011000012121212121222121221112221112222122112112122122121111221111112122122122111111111111111111111", "positions_angstrom": [[4.793, 7.21, 10.926], [2.605, 8.553, 10.686], [2.132, 4.922, 9.932], [6.349, 4.383, 5.613], [6.957, 8.893, 9.229], [3.691, 8.006, 11.804], [1.641, 4.016, 11.166], [2.908, 6.91, 12.738], [3.03, 7.819, 5.966], [0.044, 4.913, 8.344], [10.319, 0.154, 9.985], [8.034, 3.798, 11.848], [8.209, 9.857, 11.407], [5.883, 4.924, 11.304], [2.841, 1.472, 10.456], [4.617, 9.996, 6.134], [5.6, 1.878, 5.62], [1.66, 4.864, 8.4], [2.139, 3.711, 7.368], [4.415, 9.081, 12.754], [5.826, 10.158, 19.806], [6.511, 3.405, 11.379], [2.509, 9.233, 9.222], [7.954, 4.515, 5.878], [6.131, 6.389, 10.647], [3.749, 8.804, 8.314], [10.024, 2.492, 7.299], [2.183, 3.877, 5.747], [6.555, 2.834, 9.842], [4.959, 3.397, 7.693], [0.062, 9.938, 12.634], [9.38, 3.176, 11.258], [3.728, 3.622, 5.317], [8.817, 10.15, 6.014], [9.662, 0.844, 5.282], [1.021, 2.878, 5.152], [1.15, 9.013, 8.312], [2.655, 4.26, 12.374], [6.398, 6.351, 9.044], [2.187, 6.271, 7.805], [0.098, 4.178, 11.678], [2.999, 5.454, 13.462], [5.723, 0.973, 8.092], [9.439, 8.337, 9.664], [2.564, 0.335, 9.379], [6.803, 7.678, 8.164], [1.872, 5.429, 5.338], [10.202, 9.527, 8.796], [5.679, 7.827, 6.995], [3.028, 0.935, 11.963], [5.149, 3.364, 6.065], [10.038, 2.383, 5.671], [9.385, 9.998, 7.515], [8.171, 4.303, 7.493], [5.798, 0.552, 6.51], [4.131, 2.258, 9.907], [9.48, 3.697, 8.241], [8.848, 3.365, 5.131], [9.51, 1.697, 11.903], [4.233, 8.568, 6.8], [8.018, 8.555, 10.442], [9.254, 3.053, 9.671], [7.244, 10.468, 6.13], [8.555, 5.945, 5.361], [9.135, 7.288, 6.08], [1.609, 2.52, 10.54], [5.357, 2.356, 8.866], [8.223, 7.359, 7.439], [0.26, 7.228, 6.258], [1.817, 6.752, 6.293], [8.934, 8.699, 5.279], [9.665, 0.136, 11.485], [0.953, 1.394, 23.432], [6.603, 4.883, 19.499], [3.547, 3.145, 22.348], [1.588, 8.638, 19.952], [8.795, 6.645, 22.324], [0.356, 3.86, 16.91], [2.431, 4.893, 22.052], [4.345, 5.117, 14.218], [7.676, 4.896, 22.04], [9.351, 10.078, 18.315], [4.918, 3.149, 23.821], [7.36, 10.139, 23.858], [6.212, 1.393, 23.444], [5.801, 2.985, 19.52], [3.548, 6.646, 22.345], [9.604, 3.466, 18.568], [8.793, 10.144, 22.323], [2.104, 3.142, 23.869], [2.812, 3.406, 16.406], [2.53, 5.089, 18.274], [4.867, 1.381, 17.578], [6.212, 4.894, 23.441], [10.162, 3.144, 23.799], [0.957, 4.892, 23.434], [5.085, 4.939, 18.081], [8.154, 6.643, 20.143], [8.327, 3.014, 20.133], [4.957, 1.401, 21.862], [4.958, 8.395, 21.861], [7.361, 6.645, 23.855], [2.103, 6.645, 23.861], [2.89, 10.194, 20.367], [7.677, 8.394, 22.037], [10.204, 1.398, 21.843], [2.751, 6.668, 20.273], [0.512, 10.394, 19.524], [10.205, 8.398, 21.844], [0.58, 3.08, 19.91], [2.569, 8.335, 18.364], [6.214, 8.392, 23.439], [9.241, 6.758, 18.23], [7.36, 3.146, 23.857], [0.956, 8.396, 23.432], [5.594, 6.684, 19.776], [3.546, 10.148, 22.344], [4.916, 10.148, 23.816], [7.861, 8.416, 18.198], [2.102, 10.145, 23.865], [1.316, 1.951, 16.544], [8.384, 10.186, 20.262], [1.693, 1.364, 20.024], [2.404, 1.684, 18.246], [10.163, 6.646, 23.799], [4.917, 6.646, 23.821], [8.062, 4.869, 18.101], [6.753, 8.341, 19.872], [10.076, 1.59, 17.747], [3.984, 6.872, 18.384], [3.137, 3.246, 20.184], [1.634, 4.841, 20.045], [8.794, 3.145, 22.324], [6.882, 1.306, 19.975], [2.429, 1.397, 22.049], [10.205, 4.893, 21.846], [1.741, 5.345, 14.525], [2.432, 8.398, 22.051], [4.955, 4.899, 21.862], [7.503, 0.723, 18.061], [10.161, 10.15, 23.798], [7.676, 1.394, 22.046], [0.289, 2.215, 14.695], [4.01, 3.117, 18.188], [9.436, 3.77, 14.574], [5.851, 10.29, 17.389], [10.411, 5.353, 19.17], [5.915, 2.381, 12.451], [6.032, 10.146, 15.655], [1.674, 5.319, 16.423], [6.297, 5.157, 14.432], [5.193, 8.491, 17.931], [9.7, 9.459, 16.488], [1.683, 1.495, 13.362], [10.344, 8.162, 18.998], [5.321, 0.408, 12.605], [2.57, 8.814, 16.0], [10.023, 9.665, 14.568], [8.219, 5.324, 14.798], [3.1, 6.781, 16.423], [1.97, 0.233, 15.655], [0.213, 6.43, 16.738], [7.436, 7.248, 11.23]]}, "structure_after_r2SCAN": {"cell_angstrom": [10.5, 10.5, 29.0], "elements": "O O O O O Si Si O O O O O O O Si O O Si O O O Si Si Si Si O O Si O O O Si O Si O O O O O O O Si O O O Si O Si O O Si Si O O Si O Si O O Si Si O O O Si O Si O O Si O Si Hf Hf Hf Hf Hf O O O O Hf O O Hf O Hf Hf Hf O O O O Hf O Hf O O O O O O O O O O O O O O O Hf Hf O Hf O Hf O O O Hf O Hf O O O O Hf O Hf O Hf Hf Hf O O O O O O O O O Hf Hg Ta O O O Ta Hg O O Hg O Hg Hg Hg O O O O O", "tags": "1110111100111110000111101000101100000110110110000100000100101100011000012121212121222121221112221112222122112112122122121111221111112122122122111111111111111111111", "positions_angstrom": [[4.814, 7.298, 10.87], [2.625, 8.65, 10.682], [2.134, 4.947, 9.93], [6.349, 4.383, 5.613], [6.956, 8.905, 9.216], [3.739, 8.105, 11.762], [1.624, 4.073, 11.177], [2.968, 7.017, 12.695], [3.03, 7.819, 5.966], [0.044, 4.913, 8.344], [10.327, 0.161, 9.981], [8.01, 3.818, 11.847], [8.203, 9.908, 11.376], [5.871, 4.984, 11.301], [2.81, 1.495, 10.438], [4.617, 9.996, 6.134], [5.6, 1.878, 5.62], [1.66, 4.864, 8.4], [2.139, 3.711, 7.368], [4.497, 9.168, 12.704], [6.033, 10.573, 19.813], [6.484, 3.465, 11.368], [2.51, 9.279, 9.2], [7.954, 4.515, 5.878], [6.136, 6.439, 10.642], [3.749, 8.804, 8.314], [10.024, 2.492, 7.299], [2.183, 3.877, 5.747], [6.537, 2.863, 9.845], [4.959, 3.397, 7.693], [0.048, 9.966, 12.634], [9.362, 3.204, 11.259], [3.728, 3.622, 5.317], [8.817, 10.15, 6.014], [9.662, 0.844, 5.282], [1.021, 2.878, 5.152], [1.15, 9.013, 8.312], [2.605, 4.359, 12.406], [6.415, 6.355, 9.046], [2.187, 6.271, 7.805], [0.074, 4.218, 11.665], [3.047, 5.576, 13.43], [5.723, 0.973, 8.092], [9.438, 8.345, 9.667], [2.541, 0.386, 9.326], [6.803, 7.678, 8.164], [1.872, 5.429, 5.338], [10.202, 9.527, 8.796], [5.679, 7.827, 6.995], [2.96, 0.922, 11.938], [5.149, 3.364, 6.065], [10.038, 2.383, 5.671], [9.385, 9.998, 7.515], [8.171, 4.303, 7.493], [5.798, 0.552, 6.51], [4.126, 2.254, 9.912], [9.48, 3.697, 8.241], [8.848, 3.365, 5.131], [9.513, 1.729, 11.908], [4.233, 8.568, 6.8], [8.018, 8.589, 10.435], [9.238, 3.063, 9.673], [7.244, 10.468, 6.13], [8.555, 5.945, 5.361], [9.135, 7.288, 6.08], [1.608, 2.573, 10.552], [5.35, 2.357, 8.869], [8.223, 7.359, 7.439], [0.26, 7.228, 6.258], [1.817, 6.752, 6.293], [8.934, 8.699, 5.279], [9.666, 0.169, 11.479], [1.146, 1.843, 23.446], [6.769, 5.287, 19.474], [3.741, 3.593, 22.361], [1.794, 9.071, 19.96], [8.989, 7.093, 22.338], [0.507, 4.25, 16.915], [2.624, 5.342, 22.066], [4.416, 5.211, 14.123], [7.87, 5.344, 22.053], [9.545, 10.518, 18.349], [5.112, 3.597, 23.835], [7.554, 10.587, 23.871], [6.406, 1.841, 23.457], [5.97, 3.383, 19.483], [3.742, 7.095, 22.358], [9.788, 3.906, 18.589], [8.987, 10.593, 22.337], [2.298, 3.591, 23.882], [2.964, 3.804, 16.422], [2.701, 5.508, 18.279], [5.05, 1.756, 17.527], [6.406, 5.343, 23.455], [10.356, 3.593, 23.813], [1.15, 5.34, 23.448], [5.258, 5.343, 18.065], [8.344, 7.1, 20.168], [8.484, 3.475, 20.15], [5.151, 1.849, 21.876], [5.152, 8.843, 21.874], [7.555, 7.093, 23.869], [2.297, 7.093, 23.875], [3.088, 10.634, 20.382], [7.87, 8.842, 22.05], [10.398, 1.846, 21.856], [2.952, 7.102, 20.285], [0.72, 10.818, 19.541], [10.399, 8.847, 21.858], [0.766, 3.518, 19.925], [2.742, 8.74, 18.36], [6.408, 8.84, 23.453], [9.437, 7.2, 18.245], [7.554, 3.594, 23.871], [1.15, 8.844, 23.446], [5.772, 7.1, 19.763], [3.739, 10.596, 22.358], [5.11, 10.596, 23.83], [8.022, 8.875, 18.225], [2.296, 10.594, 23.879], [1.476, 2.344, 16.567], [8.594, 10.649, 20.286], [1.879, 1.797, 20.047], [2.588, 2.102, 18.264], [10.357, 7.094, 23.812], [5.11, 7.095, 23.834], [8.246, 5.315, 18.116], [6.936, 8.747, 19.91], [10.256, 2.01, 17.8], [4.16, 7.28, 18.367], [3.327, 3.674, 20.2], [1.83, 5.269, 20.053], [8.988, 3.594, 22.338], [7.078, 1.732, 19.987], [2.623, 1.845, 22.063], [10.399, 5.341, 21.86], [1.835, 5.601, 14.541], [2.626, 8.847, 22.065], [5.149, 5.348, 21.875], [7.696, 1.164, 18.083], [10.354, 10.599, 23.812], [7.87, 1.842, 22.06], [0.438, 2.507, 14.721], [4.195, 3.486, 18.172], [9.53, 3.99, 14.579], [6.077, 10.674, 17.387], [10.598, 5.788, 19.182], [5.84, 2.473, 12.444], [6.341, 10.508, 15.668], [1.83, 5.706, 16.429], [6.363, 5.291, 14.382], [5.353, 8.9, 17.902], [9.942, 9.871, 16.542], [1.71, 1.632, 13.359], [10.53, 8.595, 19.027], [5.308, 0.516, 12.563], [2.684, 9.2, 16.01], [10.115, 9.917, 14.598], [8.274, 5.506, 14.763], [3.242, 7.172, 16.394], [2.139, 0.627, 15.671], [0.365, 6.828, 16.74], [7.436, 7.291, 11.234]]}, "run_times": ["melt and quench of 2 cells with the learned potential PET-MAD, 64 runs (163 atoms): 2,090 to 4,747 s each on 4 vCPUs (AMD EPYC, Intel Xeon).", "r²SCAN relaxation, 121 runs (163 atoms): 178 to 1,068 s each on 16 vCPUs (AMD EPYC, Intel Xeon).", "HSE06 single point, 3 runs (163 atoms): 569 to 988 s each on 16 vCPUs (AMD EPYC, Intel Xeon)."]}